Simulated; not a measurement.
{"formula": "La2NiPdAs2", "space_group": "P-6m2", "property": "plasma frequency and Fermi velocity", "method": {"name": "r²SCAN", "program": "The DFT code and BoltzTraP2 26.3.1", "known_error": "In our tests on 28 metals, its plasma frequencies missed the measured ones by 13% in the median and were mostly too high, most of all in the magnets Fe and FeSn, at 1.7 and 2.6 times the measured."}, "notes": ["BoltzTraP2 interpolated the bands from 336 irreducible k-points. The sums over the Fermi surface are at 300 K, without spin–orbit coupling. The plasma frequency is Drude's, unscreened. All electrons are taken to have one mean free path λ, which isn't calculated. Correlations that make electrons heavier are left out."], "values": {"plasma_frequency_eV": 1.93, "rms_fermi_velocity_1e5_m_per_s": 3.81, "resistivity_times_mean_free_path_1e-16_ohm_m2": 54.7, "lowest_plasma_frequency_eV": 0.91, "highest_plasma_frequency_eV": 2.27, "resistivity_times_mean_free_path_along_best_axis_1e-16_ohm_m2": 41.4, "resistivity_times_mean_free_path_along_worst_axis_1e-16_ohm_m2": 152}, "structure": {"cell": {"a": 4.294, "c": 8.108}, "sites": [["La", "2g", 0, 0, 0.2466], ["Ni", "1c", "1/3", "2/3", 0], ["Pd", "1f", "2/3", "1/3", 0.5], ["As", "1d", "1/3", "2/3", 0.5], ["As", "1e", "2/3", "1/3", 0]], "relaxed_in": "r²SCAN", "starting_structure": "a calculated one from the Open Quantum Materials Database"}, "ground_state": {"method": "r²SCAN", "program": "dft", "energy_above_hull_meV_per_atom": 48, "magnetic_order": "none"}, "notes_on_the_results": {"notes": ["The plasma frequency is 2.27 eV in the ab plane and 0.91 along c, with a root mean square of 1.93. On their own k-mesh, these sums have 0.21 states per eV and atom at the Fermi level.", "The resistivity times λ is 41.4 × 10⁻¹⁶ Ω m² in the ab plane and 152 along c, with a harmonic mean of 54.7."]}, "run_times": {"this_property": ["r²SCAN single point with band energies, 2 runs (6 atoms, 405 k-points): 16 s (bands at 64 k-points) and 20 s (bands at 135 k-points) on 4 vCPUs (AMD EPYC).", "r²SCAN single point with band energies, 3 runs (6 atoms, 405 k-points): from 14 s to 14 s (both of those: bands at 320 k-points) on 16 vCPUs (AMD EPYC), summing to 42 s.", "BoltzTraP2, band interpolation and Boltzmann transport, 3 runs (6 atoms, 6 bands): from 3 s (64 irreducible k-points) to 5 s (336 irreducible k-points) on 4 vCPUs (AMD EPYC), summing to 11 s.", "Together these used 14 vCPU-minutes."]}}